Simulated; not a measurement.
{"formula": "Cs2TiI5Br", "space_group": "I4mm", "property": "effective masses", "method": {"name": "r²SCAN+rVV10 without spin–orbit coupling or phonons, as the bare bands' conductivity masses, averaged over each edge's carriers at 300 K", "program": "The DFT code and BoltzTraP2 26.3.1", "known_error": "In our tests against HSE06 with spin–orbit coupling, r²SCAN's mean masses were 8% off for the electrons of 12 semiconductors and 13% off for the holes of nine, which were mostly too light."}, "notes": ["A carrier's mass is the harmonic mean over directions.", "The distance to the next band is the least at one k-point, among the states within 0.1 eV of the edge.", "Spin–orbit coupling on its heavy atoms can change the masses markedly.", "Coordinates of k are in the reciprocal axes of the conventional cell.", "The remaining notes are on the crystal's structure and ground state.", "With spin–orbit coupling a gap in r²SCAN+rVV10 is usually too narrow, so it needn't be nearer the real one than the gap without."], "caution": "The crystal's structure or ground state is in some doubt; see the notes after the results.", "values": {"electron_mass_mₑ": 2.0, "electron_masses_by_direction_mₑ": {"in the ab plane": 1.5, "along c": 8.3}, "electron_density_of_states_mass_mₑ": 2.9, "effective_density_of_conduction_states_at_300_K_per_cm3": 1.2e+20, "conduction_bottom_at": "zone-boundary point k = (0, 0, 1)", "distance_to_the_next_conduction_band_eV": 0.03, "hole_mass_mₑ": 1.1, "hole_masses_by_direction_mₑ": {"in the ab plane": 0.85, "along c": 2.1}, "hole_density_of_states_mass_mₑ": 2.5, "effective_density_of_valence_states_at_300_K_per_cm3": 9.9e+19, "valence_top_at": "Γ", "distance_to_the_next_valence_band_eV": 0.0}, "structure": {"cell": {"a": 8.033, "c": 11.206}, "sites": [["Cs", "4b", 0, 0.5, 0], ["Ti", "2a", 0, 0, 0.2446], ["I", "2a", 0, 0, 0.4915], ["I", "8c", 0.2434, 0.2434, 0.2499], ["Br", "2a", 0, 0, 0.0226]], "relaxed_in": "r²SCAN+rVV10", "starting_structure": "a calculated one from the Alexandria database"}, "ground_state": {"method": "r²SCAN+rVV10", "program": "dft", "energy_above_hull_meV_per_atom": 4, "magnetic_order": "none"}, "notes_on_the_results": {"notes": ["The remaining notes are on the crystal's structure and ground state.", "At its size, the gap in r²SCAN+rVV10 is typically 20 to 40% too narrow, by our tests, and can be under half the real one."]}, "run_times": {"this_property": ["r²SCAN+rVV10 single point with band energies, 2 runs (9 atoms, 75 k-points): 18 s (bands at 22 k-points) and 27 s (bands at 31 k-points) on 4 vCPUs (Intel Xeon).", "r²SCAN+rVV10 single point with band energies, 4 runs (9 atoms, 75 k-points): from 18 s (bands at 120 k-points) to 44 s (bands at 320 k-points) on 16 vCPUs (AMD EPYC), summing to 2.3 min.", "BoltzTraP2, band interpolation and Boltzmann transport (9 atoms, 9 bands, 394 irreducible k-points): 11 s on 4 vCPUs (AMD EPYC).", "Together these used 41 vCPU-minutes."]}}